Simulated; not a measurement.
{"formula": "Y2MgFeC", "space_group": "P4/mmm", "property": "relaxed structure and formation energy", "method": {"name": "r²SCAN", "program": "dft", "known_error": "On magnetic metals in our tests, it missed measured formation enthalpies by 0.08 eV per atom and volumes by 2% on average. Its competing phases and elements may have used one too. Put on one zero, their energies agreed within 0.13 meV per atom in nine of ten, but about one magnetic run in fifty ended in another state."}, "notes": ["A learned potential took the relaxation's first steps, and DFT finished it. No distortion of lower symmetry was looked for, except any that an order of spins or orbitals brings, so the crystal may be unstable against one.", "The hull is built from a list of measured and predicted phases of these elements, in the same method. Most of those were relaxed by a learned potential and then loosely by DFT, which in a few left the potential's cell as it was.", "In our tests the cohesive energies of 22 transition metals missed by 0.4 eV per atom on average, and a compound carries its elements' errors in proportion.", "The states at the Fermi level are averaged over about 0.1 eV.", "Our list of phases has no other structure of this formula, so none was compared.", "r²SCAN puts the magnetic metals Cr, Fe and Co too low in energy beside many of their compounds, so one that has been made can seem unstable, most of all where that element is among its competing phases. In our tests, the formation energies of CoSb, Co₂P, Zr₂Co, HfCo₂, FeGe, FeSi and Cr₃Si lay about 0.1 to 0.2 eV per atom above measured ones, but those of Pt's alloys with Cr or Fe (CrPt₃, FePt, FePt₃ and Fe₃Pt) lay about as far below.", "r²SCAN can give a metal moments that are too large, or that the real one lacks, and can choose the wrong order."], "values": {"formation_energy_eV_per_atom": -0.202, "energy_above_hull_meV_per_atom": 57, "cohesive_energy_eV_per_atom": 4.65, "band_gap_eV": 0.0, "states_at_fermi_level_per_eV_per_atom": 0.7, "unenhanced_sommerfeld_coefficient_mJ_per_K2_per_mol_of_atoms": 1.64, "density_g_per_cm3": 4.6, "volume_Å3_per_atom": 19.48, "magnetic_order": "antiferromagnetic", "kind_of_order_is_decided_in_this_method": true, "net_moment_μB_per_formula_unit": 0.0, "dimensions_of_bonding": 3, "is_polar": false, "nearest_neighbours_Å": {"Fe–C": 1.9, "Y–C": 2.53, "Y–Mg": 3.16}, "neighbours": {"Y": "2 C at 2.53 Å (180° apart), 4 Mg at 3.16 Å, 4 Fe at 3.16 Å and 4 Y at 3.58 Å", "Mg": "8 Y at 3.16 Å and 4 Fe at 3.58 Å", "Fe": "2 C at 1.90 Å (180° apart), 8 Y at 3.16 Å and 4 Mg at 3.58 Å", "C": "2 Fe at 1.90 Å (180° apart) and 4 Y at 2.53 Å [CFe₂Y₄ octahedron]"}, "shortest_distances_of_other_pairs_Å": {"Mg–Mg": 3.79, "Fe–Fe": 3.79}, "lowest_mixture_of_other_formulas": [{"formula": "Y2C", "space_group": "R-3m", "share_of_atoms": 0.487, "formation_energy_eV_per_atom": -0.418, "structure_is_from": "the Materials Project"}, {"formula": "Y6Mg23C", "space_group": "Fm-3m", "share_of_atoms": 0.261, "formation_energy_eV_per_atom": -0.118, "structure_is_by_analogy": true}, {"formula": "Fe", "share_of_atoms": 0.19}, {"formula": "Y12Fe5C15", "space_group": "P-62m", "share_of_atoms": 0.062, "formation_energy_eV_per_atom": -0.403, "structure_is_from": "Alexandria"}], "energy_above_that_mixture_meV_per_atom": 57}, "structure": {"cell": {"a": 5.069, "c": 3.791}, "sites": [["Y", "2e", 0, 0.5, 0.5], ["Mg", "1a", 0, 0, 0], ["Fe", "1c", 0.5, 0.5, 0], ["C", "1d", 0.5, 0.5, 0.5]], "relaxed_in": "r²SCAN", "before_relaxation": {"source": "a calculated one from the Open Quantum Materials Database", "space_group": "P4/mmm", "cell": {"a": 5.047, "c": 3.715}, "sites": [["Y", "2e", 0, 0.5, 0.5], ["Mg", "1a", 0, 0, 0], ["Fe", "1c", 0.5, 0.5, 0], ["C", "1d", 0.5, 0.5, 0.5]]}}, "notes_on_the_results": {"notes": ["The formation energy is relative to hcp Y (ferromagnetic in r²SCAN, unlike the real metal; the moments lower it by about 40 meV per atom), hcp Mg, ferromagnetic bcc Fe and graphite."]}, "run_times": {"relaxation_and_ground_state": ["The learned potential PET-OMat, first guess at the structure, which DFT may not use (5 atoms): 12 s on 4 vCPUs (AMD EPYC).", "r²SCAN single point, 23 runs: from 7 s (5 atoms, 448 k-points, light settings) to 36 s (10 atoms, 224 k-points, spin-polarised, light settings) on 4 vCPUs (AMD EPYC), summing to 7.0 min.", "r²SCAN single point, 7 runs (spin-polarised): from 14 s (10 atoms, 8×8×8 k-mesh) to 80 s (20 atoms, 256 k-points) on 16 vCPUs (AMD EPYC), summing to 3.4 min.", "r²SCAN relaxation, 3 runs (5 atoms, spin-polarised): from 17 s (384 k-points, 5 steps) to 26 s (384 k-points, 7 steps) on 4 vCPUs (AMD EPYC), summing to 64 s.", "r²SCAN relaxation, 4 runs (spin-polarised): from 13 s (10 atoms, 192 k-points, 5 steps) to 35 s (20 atoms, 96 k-points, 6 steps) on 16 vCPUs (AMD EPYC), summing to 92 s.", "r²SCAN single point with band energies (10 atoms, 512 k-points, bands at 123 k-points, spin-polarised): 21 s on 16 vCPUs (AMD EPYC).", "Together these used 2.0 vCPU-hours."]}}